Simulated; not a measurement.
{"formula": "Sc2TeS2", "space_group": "Immm", "property": "point defect", "of": {"defect": "Te vacancy"}, "method": {"name": "r²SCAN+rVV10 supercell at one k-point, searched from several starting structures in PBEsol, corrected for its size, and set against HSE06's band edges", "program": "VASP 6.6.1, with our DFT code for the band edges and the permittivity, and pydefect 0.10.1 for the correction", "known_error": "Seven anion vacancies' levels were 0.6 eV from measured ones on average; formation energies were 0.5 eV off for Schottky and Frenkel pairs, nearly all in halides, and a like calculation of neutral oxygen vacancies was 0.8 eV off."}, "notes": ["Charges from +2 to 0 were calculated, in a supercell of 50 atoms whose images lie 10.9 Å apart. There, at one mean-value k-point, away from Γ, VASP relaxed six defect structures with PBEsol, and then, with r²SCAN+rVV10, the best at each charge that the defect held. A relaxation stops, often at its first step in the second functional, once it is predicted to gain under 4 meV more in the first or 8 meV in the second, and that gain is counted. One that runs out of steps may have up to 50 meV left. The size correction (after Kumagai and Oba) uses a static permittivity of 17 to 24 by axis.", "The remaining notes are on the crystal's structure and ground state.", "Without spin–orbit coupling, a narrow gap in r²SCAN+rVV10 of a compound of Sb, Te, Hg or Tl can be too wide as well as too narrow."], "caution": "Some of these results are doubtful; see the notes after them.", "values": {"host_band_gap_eV": 1.53, "stable_charges": [2, 1, 0], "further_charges_may_be_stable": true, "transition_levels": [{"charges": "+2/+1", "above_valence_band_eV": 1.43, "below_conduction_band_eV": 0.1, "kind": "shallow donor"}, {"charges": "+1/0", "above_valence_band_eV": 1.5, "below_conduction_band_eV": 0.03, "kind": "shallow donor"}], "formation_energy_with_fermi_level_at_valence_band_top_eV": {"+2": 0.4, "+1": 1.82, "0": 3.33}, "formation_energy_with_fermi_level_in_mid_gap_eV": 1.92, "growth_for_these_energies": {"favours_the_defect": "most", "chemical_potentials_from_elements_at_0_K_eV": {"Te": -0.54}, "in_equilibrium_with": ["the phases into which the crystal would decompose, in its place", "solid Sc₂S₃ from the Materials Project", "solid Sc₂Te₃ from the Materials Project", "solid Sc₃S₄ (structure by analogy)"]}, "opposite_growth": {"chemical_potentials_from_elements_at_0_K_eV": {"Te": 0.0}, "in_equilibrium_with": ["the phases into which the crystal would decompose, in its place", "elemental Te"], "adds_to_formation_energy_eV": 0.54}}, "structure": {"cell": {"a": 3.9, "b": 5.079, "c": 12.531}, "sites": [["Sc", "4i", 0, 0, 0.1707], ["Te", "2b", 0, 0.5, 0.5], ["S", "4j", 0.5, 0, 0.3044]], "relaxed_in": "r²SCAN+rVV10", "starting_structure": "a calculated one, made by putting other elements into a structure from the Materials Project or the Crystallography Open Database and relaxing it with the learned potential PET-OMat"}, "ground_state": {"method": "r²SCAN+rVV10", "program": "our DFT code", "energy_above_hull_meV_per_atom": 25, "magnetic_order": "none"}, "notes_on_the_results": {"notes": ["Aligned by the mean electrostatic potential, HSE06's valence-band top lies 0.19 eV below r²SCAN+rVV10's, and its conduction-band bottom 0.28 eV above r²SCAN+rVV10's, whose gap is 1.05 eV with the supercell's settings. These values leave out spin–orbit coupling, which narrows the ground state's gap by 0.08 eV. Unless it is said below, a deep level stays put while those edges move, so its depth changes by that edge's shift.", "The level (+2/+1) is shallow: no deeper state of its electron was found by a search that began in PBEsol, and a hydrogen-like model with a calculated band mass of 0.64 free-electron masses binds it by roughly 0.098 eV. The level (+1/0) is shallow: no deeper state of its electron was found by a search that began in PBEsol, and a hydrogen-like model with a calculated band mass of 0.64 free-electron masses binds it by roughly 0.025 eV.", "At a charge of +2, its 4 nearest Sc (at first 2.89 Å away) move about 0.25 Å outwards.", "These energies put the crystal 25 meV per atom above its competing phases of other formulas, which is within the functional's error, so it is taken as level with them, which narrows the chemical potentials' range or fixes them.", "No run was made at a negative charge, since the search stops where PBEsol shows no level of the defect's own for more electrons, so such a state isn't ruled out."]}, "run_times": {"this_property": ["Our DFT code, r²SCAN single point, 2 runs (5 atoms): 5 s (72 k-points) and 12 s (320 k-points) on 4 vCPUs (AMD EPYC).", "Our DFT code, r²SCAN single point with band energies, 3 runs (5 atoms, 72 k-points): from 7 s (bands at 12 k-points) to 46 s (bands at 109 k-points) on 4 vCPUs, summing to 61 s.", "Our DFT code, HSE06 single point with band energies (5 atoms, 144 k-points, bands at 6 k-points): 1.8 min on 16 vCPUs (Intel Xeon).", "Our DFT code, r²SCAN single point with band energies (5 atoms, 243 k-points, bands at 4 k-points): 4 s on 4 vCPUs (AMD EPYC 9R45).", "Our DFT code, r²SCAN DFPT Γ-point phonons, permittivity and Born charges with their ground state (5 atoms, 144 k-points, 576-point k-mesh for the density and further k-points of its own for the field's response): 1.9 min on 4 vCPUs (Intel Xeon Platinum 8375C).", "pydefect, finite-size charge corrections, 4 runs: 2 to 4 s each on 4 vCPUs, summing to 11 s.", "Its runs, timed or not, include those on the perfect crystal, and any on an element, but not those behind its hull of competing phases."]}}